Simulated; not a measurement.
{"formula": "Ti2InC", "space_group": "P6_3/mmc", "property": "the phonon spectrum, its stability, and the vibrational entropy and zero-point energy", "method": {"name": "harmonic phonons, starting from the crystal as relaxed in r²SCAN", "program": "dft", "settings": {"functional": "r2SCAN"}, "run_in": "r²SCAN", "by_quantity": ["standard entropy: r²SCAN, harmonic, at 298 K", "heat capacity: r²SCAN, harmonic, at constant volume, at 298 K", "highest phonon at Γ without LO–TO splitting: r²SCAN, harmonic"], "in_general": "Force constants come from frozen waves, after relaxing the crystal again if the functional is another, and the LO–TO splitting from Born charges. Anharmonicity is left out, so a structure that heat keeps stable can have imaginary modes. Soft modes depend strongly on the cell, and therefore on the functional. Nine in ten simple crystals' entropies lie within 6% of measured ones (76 tests; CRC Handbook; Robie and Hemingway, 1995). The DFT code gives the forces and Born charges. Our own scripts find the force constants and frequencies at the calculated wavevectors. phonopy interpolates between them, and the scripts sum over its modes."}, "notes": ["Harmonic phonons with r²SCAN, by frozen waves at 8 distinct wavevectors, interpolated by phonopy from a superlattice that is at least 12 Å across. The electrons are smeared by 0.15 eV, which weakens any anomaly that comes from the Fermi surface.", "Dispersion: every mode's frequency in cm⁻¹ along three lines from Γ, in the reciprocal axes of the conventional cell, up to the wave that doubles the primitive cell. A point with * is interpolated."], "values": {"has_no_imaginary_phonon_by_r²SCAN": true, "lowest_optical_phonon_at_Γ_(negative_if_imaginary)_by_r²SCAN_in_cm⁻¹": 67, "highest_phonon_at_Γ_without_the_LO_shift_by_r²SCAN_in_cm⁻¹": 632, "lowest_phonon_among_the_waves_that_double_the_cell_(negative_if_imaginary)_by_r²SCAN_in_cm⁻¹": 43, "most_imaginary_phonon_(negative_or_0_if_there_is_none)_by_r²SCAN_in_cm⁻¹": 0, "top_of_the_phonon_spectrum_by_r²SCAN_in_cm⁻¹": 652, "mean_phonon_frequency_by_r²SCAN_in_cm⁻¹": 313, "ratio_of_the_lowest_phonon_gap's_upper_edge_to_its_lower_(1_if_there_is_no_gap)_by_r²SCAN": 1.05, "zero-point_energy_by_r²SCAN_in_meV_per_atom": 58.2, "vibrational_entropy_at_298_K_by_r²SCAN_in_J/(K·mol_of_atoms)": 22.4, "harmonic_heat_capacity_at_298_K_by_r²SCAN_in_J/(K·mol_of_atoms)": 20.1}, "structure": {"cell": {"a": 3.132, "c": 14.138}, "sites": [["Ti", "4f", "1/3", "2/3", 0.5785], ["In", "2c", "1/3", "2/3", 0.25], ["C", "2a", 0, 0, 0]], "relaxed_in": "r²SCAN", "starting_structure": "a calculated one from the Materials Project"}, "notes_on_the_results": {"notes": ["Stability: no mode is imaginary at the wavevectors that were calculated, and the interpolation finds none between them, though it can miss a weak instability to a uniform strain.", "At Γ the optical modes are at 67 (×2), 87 (×2), 99 (×2), 129, 148, 198, 260 (×2), 264 (×2), 369, 380, 579, 589, 631 (×2) and 632 (×2) cm⁻¹. The whole spectrum's top is 652 cm⁻¹.", "On the zone's boundary, where a wave doubles the cell, the lowest mode at each point is 43 cm⁻¹ at A, 80 cm⁻¹ at M and 80 cm⁻¹ at L. The softest has 61% of its kinetic energy on In and 34% on Ti, and moves the atoms mostly perpendicular to c. In moves furthest.", "Branches, with each element's share of their kinetic energy: 16 from 0 to 318 cm⁻¹ (60% Ti, 37% In); 2 from 334 to 380 cm⁻¹ (99% Ti); 2 from 544 to 589 cm⁻¹ (91% C); 4 from 626 to 652 cm⁻¹ (93% C). The widest gap between them spans 164 cm⁻¹. The lowest gap runs from 318 to 334 cm⁻¹, and the frequency of its upper edge is 1.05 times that of its lower edge.", "The mean frequency is 313 cm⁻¹. By element it is 276 for Ti, 116 for In and 584 for C. At 298 K the root-mean-square displacement along one axis, averaged over all directions, is 0.057 Å for Ti, 0.078 Å for In and 0.064 Å for C.", "The zero-point energy is 58.2 meV per atom, and the vibrational free energy, with it, is 26 meV per atom at 298 K, −70 at 600 K and −255 at 1000 K. At 298 K the entropy is 22.4 and the heat capacity at constant volume 20.1 J/(K·mol of atoms), which is 81% of 3R. These leave out anharmonicity, thermal expansion and the electrons' part.", "Along (ζ, 0, 0), ζ = 0: 0 (×3), 67 (×2), 87 (×2), 99 (×2), 129, 148, 198, 260 (×2), 264 (×2), 369, 380, 579, 589, 631 (×2), 632 (×2); ζ = 1/8*: 54, 58, 71, 80, 82, 117, 117, 121, 151, 156, 159, 190, 263, 265, 275, 277, 363, 373, 580, 586, 628, 628, 633, 633; ζ = 1/4: 74, 77, 107, 109, 120, 124, 174, 176, 183, 189, 230, 231, 266, 267, 297, 299, 351, 358, 574, 574, 627, 629, 635, 635; ζ = 3/8*: 79, 80, 123, 127, 136, 141, 215, 217, 223, 225, 262, 262, 264, 266, 314, 315, 341, 346, 557, 559, 633, 634, 639, 641; ζ = 1/2: 80, 80, 124, 128, 147, 147, 228, 235, 249, 251, 256, 258, 266, 269, 317, 318, 340, 345, 547, 550, 631, 632, 648, 649.", "Along (ζ, ζ, 0), ζ = 0: as above; ζ = 1/6*: 84, 88, 115, 116, 123, 125, 189, 191, 194, 197, 245, 247, 275, 276, 299, 301, 347, 352, 570, 570, 629, 630, 637, 638; ζ = 1/4: 106, 109, 126, 126, 135, 136, 223, 224, 243, 244, 258, 263, 303, 303, 306, 310, 336, 338, 551, 552, 642, 644, 645, 646; ζ = 1/3*: 125 (×2), 126 (×2), 133, 133, 241, 242, 256 (×2), 260 (×2), 310 (×2), 312 (×2), 334, 336, 544, 544, 649 (×2), 651 (×2); ζ = 1/2: 80, 80, 124, 128, 147, 147, 228, 235, 249, 251, 256, 258, 266, 269, 317, 318, 340, 345, 547, 550, 631, 632, 648, 649.", "Along (0, 0, ζ), ζ = 0: as above; ζ = 1/8*: 12 (×2), 19, 65 (×2), 88 (×2), 99 (×2), 121, 154, 197, 261 (×2), 264 (×2), 370, 380, 580, 588, 631 (×2), 632 (×2); ζ = 1/4*: 23 (×2), 38, 60 (×2), 90 (×2), 98 (×2), 107, 165, 194, 261 (×2), 264 (×2), 371, 379, 581, 587, 631 (×2), 632 (×2); ζ = 3/8*: 33 (×2), 52 (×2), 57, 91, 93 (×2), 97 (×2), 175, 189, 262 (×2), 263 (×2), 373, 377, 582, 586, 631 (×2), 632 (×2); ζ = 1/2: 43 (×4), 75 (×2), 95 (×4), 183 (×2), 262 (×4), 375 (×2), 584 (×2), 631 (×4)."]}, "run_times": {"this_calculation": ["r²SCAN single point (8 atoms, 1,024 k-points): 16 s on 4 vCPUs (Intel Xeon).", "r²SCAN single point, 32 runs: from 17 s (8 atoms, 1,024 k-points) to 4.2 min (32 atoms, 256 k-points) on 16 vCPUs, summing to 61 min.", "phonopy, phonon spectrum and thermal properties from given force constants (8 atoms): 2 s on 4 vCPUs (AMD EPYC).", "phonopy, phonon dispersion from given force constants (8 atoms): 2 s on 4 vCPUs (AMD EPYC).", "Together these used 16 vCPU-hours."]}}